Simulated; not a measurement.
{"formula": "C7H9BO3", "space_group": "P2_1/c", "property": "spin–orbit splittings at the band edges", "method": {"name": "r²SCAN with spin–orbit coupling", "program": "dft", "known_error": "In our tests on 11 semiconductors with no atom heavier than tellurium, r²SCAN's split-off energies were typically 5% under the measured ones (in Carrier and Wei, arXiv:cond-mat/0403409), while its gaps are usually too narrow, and its spin splittings have had only one test against measurement (Sakano et al., arXiv:1205.3005)."}, "notes": ["The bands, and so the gap, were made self-consistent with spin–orbit coupling, with no atom moved.", "The crystal has an inversion, which with time reversal keeps every level twofold, so no band's spins are split.", "The remaining notes are on the crystal's structure and ground state.", "In a crystal of molecules, the gap in r²SCAN+rVV10 was typically 35 to 45% narrower than by G₀W₀ in our tests."], "caution": "The crystal's structure or ground state is in some doubt; see the notes after the results.", "structure": {"cell": {"a": 10.546, "b": 4.973, "c": 14.004, "beta": 113.33}, "sites": [["C", "4e", 0.0346, 0.2493, 0.102], ["C", "4e", 0.157, 0.2154, 0.3179], ["C", "4e", 0.1843, 0.0267, 0.2546], ["C", "4e", 0.2225, 0.1912, 0.4253], ["C", "4e", 0.275, 0.6856, 0.7999], ["C", "4e", 0.3132, 0.5199, 0.9727], ["C", "4e", 0.3372, 0.7076, 0.9068], ["H", "4e", -0.0015, 0.2208, 0.0184], ["H", "4e", 0.0535, 0.7461, 0.3756], ["H", "4e", 0.0874, 0.0569, 0.6238], ["H", "4e", 0.0871, 0.119, 0.7842], ["H", "4e", 0.2009, 0.1575, 0.9729], ["H", "4e", 0.2948, 0.6677, 0.2503], ["H", "4e", 0.3788, 0.1665, 0.1301], ["H", "4e", 0.4067, 0.6251, 0.4402], ["H", "4e", 0.4949, 0.6983, 0.7074], ["B", "4e", 0.3858, 0.5531, 0.0926], ["O", "4e", 0.1269, 0.0326, 0.149], ["O", "4e", 0.397, 0.1544, 0.6608], ["O", "4e", 0.4374, 0.7004, 0.6325]], "relaxed_in": "r²SCAN+rVV10", "starting_structure": "a measured one from the Crystallography Open Database"}, "values": {"r²SCAN_gap_without_the_coupling_eV": 3.85, "r²SCAN_gap_with_the_coupling_eV": 3.85, "valence_top_at": "Γ", "conduction_bottom_at": "Γ", "valence_spin_splitting_meV": 0, "valence_spin_splitting_coefficient_α_eV_Å": 0, "conduction_spin_splitting_meV": 0, "conduction_spin_splitting_coefficient_α_eV_Å": 0}, "ground_state": {"method": "r²SCAN+rVV10", "program": "dft", "energy_above_hull_meV_per_atom": 189, "magnetic_order": "none"}, "notes_on_the_results": {"notes": ["Without the coupling, neither edge is a threefold level that lies clear of the other bands, so no split-off energy is given.", "The remaining notes are on the crystal's structure and ground state.", "Its volume ends 9% smaller and its cell's a ends 6% shorter than in the measured structure from which it began. The calculation leaves out thermal and zero-point expansion."]}, "run_times": {"this_property": ["r²SCAN single point, 2 runs (80 atoms): 15 s (18 k-points) and 24 s (60 k-points) on 16 vCPUs (Intel Xeon).", "r²SCAN single point with band energies, 3 runs (80 atoms, 18 k-points): from 23 s (bands at 22 k-points) to 41 s (bands at 61 k-points) on 16 vCPUs (Intel Xeon), summing to 93 s.", "r²SCAN+SOC single point with band energies (80 atoms, 18 k-points, with a search for the band edges over many further k-points): 20 s on 16 vCPUs (AMD EPYC).", "Together these used 41 vCPU-minutes."]}}